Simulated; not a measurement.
{"formula": "Y3O4Cl", "space_group": "Cmcm", "property": "quasiparticle band gap", "method": {"name": "G₀W₀ from r²SCAN, without phonons or spin–orbit coupling, but for the values that name the coupling", "program": "dft", "known_error": "In our tests on 25 oxides such as SnO₂, CaO and LaAlO₃, G₀W₀ from r²SCAN missed 12 measured band gaps by 0.4 eV on average, either way, and lay 0.3 above 13 edges of absorption."}, "notes": ["For the gap with spin–orbit coupling, each band edge is moved as the coupling moves it in r²SCAN.", "Excitons absorb light below this gap: by some tens of meV in a covalent semiconductor, by up to several tenths of an eV in an oxide, and by 1 to 4 eV where molecular ions or separate groups, such as NO₂⁻ or VO₄³⁻, hold them.", "The DFT code gives the quasiparticle levels, and our own scripts extrapolate them in plane waves and k-points and interpolate them onto a denser mesh of k-points."], "caution": "Some of these results are doubtful; see the notes after them.", "structure": {"cell": {"a": 4.025, "b": 11.62, "c": 11.602}, "sites": [["Y", "4c", 0, 0.3763, 0.25], ["Y", "8f", 0, 0.3204, 0.6013], ["O", "4c", 0, 0.5611, 0.25], ["O", "4c", 0, 0.8022, 0.25], ["O", "8f", 0, 0.267, 0.0886], ["Cl", "4a", 0, 0, 0]], "relaxed_in": "r²SCAN", "starting_structure": "a calculated one from the Materials Cloud three-dimensional crystals database, as copied in the data set Massive Atomic Diversity"}, "values": {"band_gap_eV": 6.36, "gap_type": "direct", "valence_top_at": "Γ", "conduction_bottom_at": "Γ", "least_direct_gap_eV": 6.36, "numerical_error_eV": 0.1, "quasiparticle_weight_at_valence_top": 0.77, "quasiparticle_weight_at_conduction_bottom": 0.85, "gap_between_the_same_states_in_r²SCAN_eV": 4.85, "gap_between_the_same_states_with_bare_exchange_eV": 13.8, "band_gap_with_spin_orbit_eV": 6.36, "least_direct_gap_with_spin_orbit_eV": 6.36}, "ground_state": {"method": "r²SCAN", "program": "dft", "energy_above_hull_meV_per_atom": 13, "band_gap_eV": 4.85, "magnetic_order": "none"}, "notes_on_the_results": {"notes": ["Those differ slightly, which adds to the error of any difference between the runs, and can by itself fail a check.", "On 24 k-points, with the screening and the empty bands cut off at 100 eV, G₀W₀'s gap is an unconverged 5.78 eV. Extrapolating the mesh, from 12 and 24 points, changes that by −0.01 eV. Extrapolating the basis, by runs with harder PAW files and cutoffs of up to 260 eV on a coarser mesh, and by a remainder that is fitted to higher cutoffs in small cells, changes it by +0.59 eV. The numerical error is about ±0.10 eV, mostly from the basis.", "Spin–orbit coupling changes r²SCAN's gap by under 0.02 eV."]}, "run_times": {"this_property": ["G₀W₀@r²SCAN quasiparticle energies with their ground state, 2 runs (16 atoms, 680 bands, 100 eV screening cutoff): 15 s (3 k-points) and 57 s (12 k-points) on 4 vCPUs (Intel Xeon).", "G₀W₀@r²SCAN quasiparticle energies with their ground state (16 atoms, 24 k-points, 680 bands, 100 eV screening cutoff): 62 s on 16 vCPUs (Intel Xeon).", "G₀W₀@r²SCAN quasiparticle energies with their ground state, 2 runs (16 atoms, 3 k-points): 3.2 min (727 bands, 105 eV screening cutoff) and 12 min (1,370 bands, 165 eV screening cutoff) on 4 vCPUs (Intel Xeon).", "G₀W₀@r²SCAN quasiparticle energies with their ground state (16 atoms, 3 k-points, 2,647 bands, 260 eV screening cutoff): 8.9 min on 16 vCPUs (Intel Xeon).", "r²SCAN single point with band energies (16 atoms, 40 k-points, bands at 9 k-points): 10 s on 4 vCPUs (Intel Xeon).", "r²SCAN+SOC single point with band energies (16 atoms, 40 k-points, with a search for the band edges over many further k-points): 14 s on 16 vCPUs (Intel Xeon).", "Together these used 3.8 vCPU-hours."]}}